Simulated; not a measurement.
{"formula": "Tl2CdU2Se6", "space_group": "C2/m", "property": "magnetic ground state among collinear orders", "method": {"name": "r²SCAN+rVV10", "program": "our DFT code", "known_error": "On compounds of Ce, Yb and the actinides in our tests, it told rightly whether a magnet has a net moment or is an antiferromagnet in 29 of 41, and gave moments to 30 of 43 that have no magnetic order. Its competing phases and elements may have used any of our builds. Put on one zero, their energies agreed within 0.13 meV per atom in nine of ten, but about one magnetic run in fifty ended in another state."}, "notes": ["The moments are spins alone, and a site's is that within a sphere whose radius is about 0.4 of its atom's shortest bond.", "A label such as Se1 counts that element's sites, in the structure's order.", "The values with spin–orbit coupling rest on a further run, with no atom moved and the spins started along c. All the others leave it out. A small change in an actinide's spin doesn't show that the coupling matters little.", "A partly filled 5f shell has several states in r²SCAN, and a calculation can end in one that is up to 0.1 eV per atom above the lowest, with another gap and another ranking of the magnetic orders.", "The moments on uranium are the spins alone, without the orbital moment, which opposes the spin and is usually as large or larger. The real moments on uranium, and their order, may be quite different, or they may vanish.", "r²SCAN puts the filled 5f levels of uranium too high and the empty ones too low, which can close a gap.", "The ground state's band edges weren't searched for again with spin–orbit coupling, so its gap with that may be too wide. The ground state's two gaps alone don't show whether spin–orbit coupling has inverted the bands.", "r²SCAN+rVV10 can give a metal moments that are too large, or that the real one lacks, and can choose the wrong order."], "caution": "Some of these results are doubtful; see the notes after them.", "values": {"magnetic_order": "antiferromagnetic", "kind_of_order_is_decided_in_this_method": false, "net_moment_μB_per_formula_unit": 0.0, "site_moments_μB": {"U": [2.03, -2.03], "Se1": [0.07, -0.07], "Se2": [0.08, -0.08]}, "with_spin_orbit": {"sizes_of_spin_moments_μB": {"U": 1.88}}, "without_it_on_the_same_k_points": {"sizes_of_spin_moments_μB": {"U": 2.04}}, "list_of_orders": [{"order": "the ground state's order (spins opposed in none of the U–U pairs at 4.09 Å, none at 7.07 Å and all at 8.08 Å)", "energy_meV_per_magnetic_atom": -1.1}, {"order": "parallel spins", "energy_meV_per_magnetic_atom": 0}, {"order": "spins opposed in 1/3 of the U–U pairs at 4.09 Å, all at 7.07 Å and none at 8.08 Å", "energy_meV_per_magnetic_atom": 16.2}, {"order": "spins opposed in 1/3 of the U–U pairs at 4.09 Å, all at 7.07 Å and all at 8.08 Å", "energy_meV_per_magnetic_atom": 16.8}, {"order": "spins opposed in all of the U–U pairs at 4.09 Å, none at 7.07 Å and none at 8.08 Å", "energy_meV_per_magnetic_atom": 83}]}, "structure": {"cell": {"a": 7.065, "b": 12.294, "c": 8.081, "beta": 106.45}, "sites": [["Tl", "4g", 0, 0.1635, 0], ["Cd", "2c", 0, 0, 0.5], ["U", "4h", 0, 0.3335, 0.5], ["Se", "4i", 0.2691, 0, 0.2978], ["Se", "8j", 0.2391, 0.1717, 0.7086]], "relaxed_in": "r²SCAN+rVV10", "starting_structure": "a calculated one from the Alexandria database"}, "ground_state": {"method": "r²SCAN+rVV10", "program": "our DFT code", "energy_above_hull_meV_per_atom": 41}, "repeats": [{"of": "relaxation and ground state", "report": ["VASP relaxed Tl₂CdU₂Se₆ again in r²SCAN+rVV10, from our DFT code's structure but with its own starting spins, with VASP's own PAW files and energies of the elements. Our DFT code's values are in brackets.", "It has space group C2/m, with a = 7.078 Å (7.065 Å), b = 12.290 Å (12.294 Å), c = 8.088 Å (8.081 Å), β = 106.45° (106.45°), and no atom shifted by more than 0.012 Å within the cell.", "Formation energy: −1.081 eV per atom (−1.067).", "Volume: 30.67 Å³ per atom (30.60).", "Gap: 0.40 eV (0.00).", "Net moment: 0.00 μB per formula unit (0.00).", "Largest site moment: 2.03 μB (2.03).", "Magnetism: antiferromagnetic, with no net moment. Spins are opposed in 1/3 of the U–U pairs at 4.09 Å. The spins form (110) layers 2.0 to 4.0 Å apart, two up and two down. The moments within atomic spheres, whose radii are about 0.4 of each atom's shortest bond and so grow with it, are U ±2.03; Se1 ±0.07; Se2 ±0.07 and 0.00 μB.", "This is the lowest state found from 13 collinear starts. On the structure relaxed from parallel spins, rougher runs with fewer k-points give the states these energies in meV per U, by the share of U–U pairs that are opposed: this order (half at 4.05 Å, none at 4.08 Å and none at 8.16 Å), −137; half at 4.05 Å, none at 4.08 Å and all at 8.16 Å, −136; none at 4.05 Å, all at 4.08 Å and all at 8.16 Å, −133; none at 4.05 Å, all at 4.08 Å and none at 8.16 Å, −133; all at 4.05 Å, all at 4.08 Å and all at 8.16 Å, −77; parallel, 0. With each relaxed and with the full k-points, this state lies 287 meV per U below parallel spins. The list leaves out further states, from −75 up. In the list, the state at 0 is a metal.", "The fillings of the 5f orbitals in these states weren't compared, so some of the difference between them may not be a coupling of the spins. A test from parallel spins can end in the filling that they have here, and so can't rule that out.", "This order strains the crystal by up to 0.5% and shifts atoms by up to 0.02 Å, which is averaged out in the structure above."], "run_times": {"this_calculation": ["VASP, r²SCAN+rVV10 single point, 2 runs (11 atoms, light settings): 12 min (80 k-points) and 46 min (18 k-points, spin-polarised) on 4 vCPUs (AMD EPYC).", "VASP, r²SCAN+rVV10 single point, 15 runs (spin-polarised, light settings): from 4.0 min (11 atoms, 80 k-points) to 75 min (22 atoms, 48 k-points) on 16 vCPUs, summing to 8.8 h.", "The learned potential PET-OMat, finite-difference Hessian to precondition DFT's relaxation, 6 runs: from 9 s to 15 s (both of those: 22 atoms) on 4 vCPUs, summing to 70 s.", "VASP, r²SCAN+rVV10 relaxation, 2 runs (spin-polarised, 4 steps): 38 min (22 atoms, 18 k-points) and 55 min (11 atoms, 80 k-points) on 16 vCPUs (AMD EPYC).", "VASP, r²SCAN+rVV10 relaxation, 4 runs (spin-polarised): from 35 min to 71 min (both of those: 22 atoms, 48 k-points, 3 steps) on 32 vCPUs, summing to 3.5 h.", "VASP, r²SCAN+rVV10 single point with band energies (22 atoms, 48 k-points, bands at 173 k-points, spin-polarised): 1.9 h on 32 vCPUs (AMD EPYC).", "Together these used 343 vCPU-hours."]}}], "notes_on_the_results": {"notes": ["By their coarse meshes of k-points, the list's energies can be several meV off.", "The magnetic order is undecided, since the lowest states are too close to rank with confidence. One of them has a net moment of 4.0 μB per formula unit, and the values are for another. Spins are parallel out to 7.09 Å, and opposed in all of the U–U pairs at 8.08 Å and in all at 8.11 Å. The spins form alternating (001) layers, 7.8 Å apart.", "This is the lowest state found from 14 collinear starts. The list's distances and energies, per U, are from rougher runs with fewer k-points, on the structure relaxed from parallel spins. With the full k-points, and relaxed only where that promised a gain, this state lies 0.9 meV per U below parallel spins. Relaxing this order promised next to no gain, so its structure is the one to which the parallel start relaxed. The list leaves out further states, from +21 up."]}}